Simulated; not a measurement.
{"formula": "HgCd2Te3", "space_group": "Cmc2_1", "property": "point defect", "of": {"defect": "Li on Hg's site"}, "method": {"name": "r²SCAN+rVV10 supercell at one k-point, searched from several starting structures in PBEsol, corrected for its size, and set against HSE06's band edges", "program": "VASP 6.6.1, with our DFT code for the band edges and the permittivity, and pydefect 0.10.1 for the correction", "known_error": "Twenty-four acceptors' levels were 0.26 eV from measured ones on average, and mostly too deep; formation energies were 0.5 eV off for Schottky and Frenkel pairs, nearly all in halides, and a like calculation of neutral oxygen vacancies was 0.8 eV off."}, "notes": ["Charges from +1 to −1 were calculated, in a supercell of 48 atoms whose images lie 11.0 Å apart. There, at one mean-value k-point, away from Γ, VASP relaxed ten defect structures with PBEsol, and then, with r²SCAN+rVV10, the best at each charge that the defect held. A relaxation stops, often at its first step in the second functional, once it is predicted to gain under 4 meV more in the first or 8 meV in the second, and that gain is counted. One that runs out of steps may have up to 50 meV left. The size correction (after Kumagai and Oba) uses a static permittivity of 12.5 to 13.5 by axis.", "Only the nearest neighbours are listed, so longer bonds may be left out.", "The remaining notes are on the crystal's structure and ground state.", "The ground state's two gaps alone don't show whether spin–orbit coupling has inverted the bands.", "Without spin–orbit coupling, a narrow gap in r²SCAN+rVV10 of a compound of Sb, Te, Hg or Tl can be too wide as well as too narrow.", "With spin–orbit coupling a gap in r²SCAN+rVV10 is usually too narrow, unless the bands are inverted, so it needn't be nearer the real one than the gap without."], "caution": "Some of these results are doubtful; see the notes after them.", "values": {"host_band_gap_eV": 1.06, "stable_charges": [0, -1], "transition_levels": [{"charges": "0/-1", "above_valence_band_eV": 0.04, "below_conduction_band_eV": 1.02, "kind": "shallow acceptor"}], "formation_energy_with_fermi_level_at_valence_band_top_eV": {"+1": 1.44, "0": 0.69, "-1": 0.73}, "formation_energy_with_fermi_level_in_mid_gap_eV": 0.2, "growth_for_these_energies": {"favours_the_defect": "most", "chemical_potentials_from_elements_at_0_K_eV": {"Li": -1.77, "Hg": -0.32}, "in_equilibrium_with": ["the phases into which the crystal would decompose, in its place", "elemental Te", "solid HgTe from the Materials Project", "solid Li₂Te from the Materials Project"]}}, "structure": {"cell": {"a": 13.802, "b": 7.971, "c": 7.563}, "sites": [["Hg", "4a", 0, 0.1668, 0], ["Cd", "8b", 0.1669, 0.3333, 0.4988], ["Te", "4a", 0, 0.167, 0.374], ["Te", "8b", 0.1669, 0.3338, 0.8723]], "relaxed_in": "r²SCAN+rVV10", "starting_structure": "a calculated one from the Open Quantum Materials Database"}, "ground_state": {"method": "r²SCAN+rVV10", "program": "our DFT code", "energy_above_hull_meV_per_atom": 8, "magnetic_order": "none"}, "notes_on_the_results": {"notes": ["Aligned by the mean electrostatic potential, HSE06's valence-band top lies 0.21 eV below r²SCAN+rVV10's, and its conduction-band bottom 0.20 eV above r²SCAN+rVV10's, whose gap is 0.65 eV with the supercell's settings. These values leave out spin–orbit coupling, which narrows the ground state's gap by 0.25 eV. Unless it is said below, a deep level stays put while those edges move, so its depth changes by that edge's shift.", "The level (0/−1) is shallow: no deeper state of its hole was found by a search that began in PBEsol, and a hydrogen-like model with a calculated band mass of 0.46 free-electron masses binds it by roughly 0.038 eV. No positive state was found to be stable in the gap (though the crossing (+1/−1) lies only 0.36 eV inside the valence band).", "At a charge of −1, it has 4 Te at 2.73 to 2.76 Å, where Hg had 4 Te at 2.83 Å.", "At a charge of +1 it or the atoms near it can rearrange, but the best such structure that was found misses being stable by 0.75 eV where it comes nearest: it has 4 Te at 2.58 to 2.90 Å, where Hg had 4 Te at 2.83 Å, and lies 0.7 Å off the site, and one Te atom has moved 1.2 Å towards the defect's site, and two Te have formed a bond of 2.91 Å.", "These energies put the crystal 8 meV per atom above its competing phases of other formulas, which is within the functional's error, so it is taken as level with them, which narrows the chemical potentials' range or fixes them.", "With the Fermi level less than 0.33 eV below the conduction-band bottom its energy is below zero, so it would form until it had pushed the Fermi level back.", "Another form of this crystal is 4 meV per atom lower, so this one may be unstable to a distortion that this supercell can't hold."]}, "run_times": {"this_property": ["Our DFT code, r²SCAN single point, 2 runs (12 atoms): 16 s (3×3×3 k-mesh) and 32 s (90 k-points) on 4 vCPUs (AMD EPYC).", "Our DFT code, r²SCAN single point with band energies (12 atoms, 60 k-points, bands at 70 k-points): 29 s on 16 vCPUs (AMD EPYC).", "Our DFT code, r²SCAN single point with band energies (12 atoms, 60 k-points, bands at 4 k-points): 26 s on 4 vCPUs (AMD EPYC).", "Our DFT code, HSE06 single point (12 atoms, 36 k-points): 2.9 min on 16 vCPUs (AMD EPYC).", "Our DFT code, r²SCAN single point with band energies (12 atoms, 60 k-points, bands at 4 k-points): 28 s on 4 vCPUs (AMD EPYC).", "Our DFT code, r²SCAN DFPT Γ-point phonons, permittivity and Born charges with their ground state (12 atoms, 90 k-points, further k-points of its own for the field's response): 3.2 min on 16 vCPUs (AMD EPYC).", "pydefect, finite-size charge corrections, 9 runs: 2 to 3 s each on 4 vCPUs, summing to 19 s.", "Its runs, timed or not, include those on the perfect crystal, and any on an element, but not those behind its hull of competing phases."]}}